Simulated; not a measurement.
{"formula": "MgIn2GeO6", "space_group": "R3", "property": "relaxed structure and formation energy", "method": {"name": "r²SCAN", "program": "dft", "known_error": "On oxides and halides in our tests, it missed measured formation enthalpies by 0.07 eV per atom and volumes by 1% on average. Its competing phases and elements may have used one too. Put on one zero, their energies agreed within 0.13 meV per atom in nine of ten, but about one magnetic run in fifty ended in another state."}, "notes": ["A learned potential took the relaxation's first steps, and DFT finished it. No distortion of lower symmetry was looked for, except any that an order of spins or orbitals brings, so the crystal may be unstable against one.", "The hull is built from a list of measured and predicted phases of these elements, in the same method. Most of those were relaxed by a learned potential and then loosely by DFT, which in a few left the potential's cell as it was.", "A label such as In1 counts that element's sites, in the structure's order.", "Our list of phases has no other structure of this formula, so none was compared.", "The gap in r²SCAN is typically 20 to 30% too narrow, by our tests."], "structure": {"cell": {"a": 5.249, "c": 13.837}, "sites": [["Mg", "3a", 0, 0, 0], ["In", "3a", 0, 0, 0.2176], ["In", "3a", 0, 0, 0.721], ["Ge", "3a", 0, 0, 0.5081], ["O", "9b", 0.0279, 0.7296, 0.5987], ["O", "9b", 0.0505, 0.3363, 0.1054]], "relaxed_in": "r²SCAN", "before_relaxation": {"source": "a calculated one from the Alexandria database", "space_group": "R3", "cell": {"a": 5.319, "c": 14.054}, "sites": [["Mg", "3a", 0, 0, 0], ["In", "3a", 0, 0, 0.2177], ["In", "3a", 0, 0, 0.7212], ["Ge", "3a", 0, 0, 0.5087], ["O", "9b", 0.027, 0.7287, 0.5996], ["O", "9b", 0.0496, 0.3355, 0.1061]]}}, "values": {"formation_energy_eV_per_atom": -2.059, "energy_above_hull_meV_per_atom": 42, "cohesive_energy_eV_per_atom": 4.8, "band_gap_eV": 2.77, "gap_is_direct": false, "least_direct_gap_eV": 2.8, "density_g_per_cm3": 6.38, "volume_Å3_per_atom": 11.0, "magnetic_order": "none", "dimensions_of_bonding": 3, "is_polar": true, "nearest_neighbours_Å": {"Ge–O": 1.89, "Mg–O": 2.02, "In–O": 2.1}, "neighbours": {"Mg": "6 O (3 at 2.02 and 3 at 2.20 Å) [MgO₆ octahedron, angles 81 to 100°]", "In1": "6 O (3 at 2.10 and 3 at 2.26 Å) [InO₆ octahedron, angles 75 to 111°]", "In2": "6 O (3 at 2.13 and 3 at 2.26 Å) [InO₆ octahedron, angles 70 to 110°]", "Ge": "6 O (3 at 1.89 and 3 at 1.95 Å) [GeO₆ octahedron, angles 83 to 96°]", "O1": "1 Ge at 1.95 Å, 1 Mg at 2.02 Å and 2 In at 2.10 and 2.26 Å", "O2": "1 Ge at 1.89 Å, 2 In at 2.13 and 2.26 Å and 1 Mg at 2.20 Å"}, "shortest_distances_of_other_pairs_Å": {"In–Ge": 2.95, "Mg–In": 3.01, "Mg–Ge": 3.74, "In–In": 3.78}, "lowest_mixture_of_other_formulas": [{"formula": "In2O3", "space_group": "Ia-3", "share_of_atoms": 0.5, "formation_energy_eV_per_atom": -1.851, "structure_is_from": "the Materials Project"}, {"formula": "MgGeO3", "space_group": "C2/c", "share_of_atoms": 0.5, "formation_energy_eV_per_atom": -2.351, "structure_is_from": "the Materials Project"}], "energy_above_that_mixture_meV_per_atom": 42}, "notes_on_the_results": {"notes": ["Through its 6 O, Mg shares a face with 1 In, edges with 3 In, and corners with 3 In and 6 Ge. Through its 6 O, In1 shares a face with 1 Mg, edges with 3 Ge, and corners with 3 Mg and 6 In (In–O–In 119 to 123°). Through its 6 O, In2 shares a face with 1 Ge, edges with 3 Mg, and corners with 6 In (In–O–In 119 to 123°) and 3 Ge. Through its 6 O, Ge shares a face with 1 In, edges with 3 In, and corners with 6 Mg and 3 In.", "The formation energy is relative to hcp Mg, tetragonal In, diamond Ge and O₂ molecules.", "No moments survive from a start with parallel spins.", "The band gap is indirect, from a point near k = (0.26, −0.11, 0.14) to Γ. The least direct gap lies at Γ. Here k is in the reciprocal axes of the conventional cell."]}, "run_times": {"relaxation_and_ground_state": ["The learned potential PET-MAD, first guess at the structure, which DFT may not use (10 atoms): 12 s on 4 vCPUs (AMD EPYC).", "r²SCAN single point, 2 runs (10 atoms): 9 s (98 k-points, spin-polarised) and 15 s (7×7×7 k-mesh) on 4 vCPUs (AMD EPYC).", "r²SCAN relaxation (10 atoms, 98 k-points, 5 steps): 11 s on 4 vCPUs (AMD EPYC).", "r²SCAN single point with band energies, 3 runs (10 atoms, 98 k-points): from 7 s (bands at 18 k-points) to 15 s (bands at 91 k-points) on 4 vCPUs (AMD EPYC), summing to 29 s.", "Together these used 5.1 vCPU-minutes."]}}